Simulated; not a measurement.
{"formula": "Cu2HfTe2S", "space_group": "C2/m", "property": "point defect", "of": {"defect": "F on Te's site", "site": ["Te", "4i", 0.0689, 0, 0.7899]}, "method": {"name": "r²SCAN supercell at one k-point, searched from several starting structures in PBEsol, corrected for its size, and set against HSE06's band edges", "program": "VASP 6.6.1, with our DFT code for the band edges and the permittivity, and pydefect 0.10.1 for the correction", "known_error": "Twenty donors' levels were 0.15 eV from measured ones on average, but the seven deeper than 0.1 eV were 0.4 off and the worst 1.4; formation energies were 0.5 eV off for Schottky and Frenkel pairs, nearly all in halides, and a like calculation of neutral oxygen vacancies was 0.8 eV off; those tests had no host whose gap r²SCAN closes."}, "notes": ["The remaining notes are on the crystal's structure and ground state.", "r²SCAN puts Cu's and Ag's filled d levels too high, so such a compound's gap is typically 0.6 to 1.1 eV too narrow, and can close."], "caution": "Some of these results are doubtful; see the notes after them.", "structure": {"cell": {"a": 20.422, "b": 3.977, "c": 7.238, "beta": 103.85}, "sites": [["Cu", "4i", 0.0536, 0, 0.1445], ["Cu", "4i", 0.2872, 0, 0.5806], ["Hf", "4i", 0.3565, 0, 0.9692], ["Te", "4i", 0.0689, 0, 0.7899], ["Te", "4i", 0.2511, 0, 0.2164], ["S", "4i", 0.403, 0, 0.6972]], "relaxed_in": "r²SCAN", "starting_structure": "a calculated one from the Open Quantum Materials Database"}, "values": {"host_band_gap_eV": 0.4, "stable_charges": [1, 0], "transition_levels": [{"charges": "+1/0", "above_valence_band_eV": 0.38, "below_conduction_band_eV": 0.03, "kind": "shallow donor"}], "formation_energy_with_fermi_level_at_valence_band_top_eV": {"+1": 1.54, "0": 1.92, "-1": 2.96}, "formation_energy_with_fermi_level_in_mid_gap_eV": 1.74, "growth_for_these_energies": {"favours_the_defect": "most", "chemical_potentials_from_elements_at_0_K_eV": {"F": -4.42, "Te": -0.22}, "in_equilibrium_with": ["the phases into which the crystal would decompose, in its place", "elemental Cu", "solid Cu₇Te₄ from OQMD", "solid Cu₂HfTe₃ from the Materials Project", "solid HfF₄ from the Materials Project"]}}, "ground_state": {"method": "r²SCAN", "program": "our DFT code", "energy_above_hull_meV_per_atom": 53, "magnetic_order": "none"}, "notes_on_the_results": {"notes": ["Charges from +1 to −3 were calculated, in a supercell of 48 atoms whose images lie 10.8 Å apart. There, at one mean-value k-point, away from Γ, VASP relaxed 19 defect structures with PBEsol, and then, with r²SCAN, the best at each charge that the defect held. A relaxation stops, often at its first step in the second functional, once it is predicted to gain under 4 meV more in the first or 8 meV in the second, and that gain is counted. One that runs out of steps may have up to 50 meV left. The size correction (after Kumagai and Oba) uses a static permittivity of 10 to 26 by axis, from our DFT code's perturbation theory with r²SCAN. That functional gives this crystal a direct gap of only 0.38 eV, so the permittivity is a rough one, from a coarse k-mesh that avoids the points of high symmetry. Of two sites it is on the one that is lowest at a charge of +1, by 0.91 eV in PBEsol. Its other charges were started only there, and on another site its levels may differ.", "Aligned by the mean electrostatic potential, HSE06's valence-band top lies 0.30 eV below r²SCAN's, and its conduction-band bottom 0.04 eV above r²SCAN's, whose gap is 0.06 eV with the supercell's settings. Spin–orbit coupling is left out, and may narrow that gap by up to a few tenths of an eV. Unless it is said below, a deep level stays put while those edges move, so its depth changes by that edge's shift.", "The level (+1/0) is shallow: no deeper state of its electron was found by a search that began in PBEsol, and a hydrogen-like model with a calculated band mass of 0.41 free-electron masses binds it by roughly 0.027 eV. No negative state was found to be stable in the gap (though the crossing (+1/−1) lies only 0.31 eV inside the conduction band).", "At a charge of +1, it has 2 Hf at 2.12 Å, where Te had 2 Cu at 2.66 Å and 2 Hf at 2.84 Å (of which 2 Cu are now 3.05 to 3.66 Å away), and lies 1.1 Å off the site, and one Cu atom has moved 0.9 Å away from the defect's site.", "At a charge of −1 it or the atoms near it can rearrange, but the best such structure that was found misses being stable by 0.65 eV where it comes nearest: it has 2 Hf at 2.12 Å, where Te had 2 Cu at 2.66 Å and 2 Hf at 2.84 Å (of which 2 Cu are now 3.12 to 3.75 Å away), and lies 1.2 Å off the site.", "These energies put the crystal 53 meV per atom above its competing phases of other formulas, so it is taken as level with them, which narrows the chemical potentials' range or fixes them.", "With the Fermi level at the valence-band top, the formation energy is 4.15 eV at a charge of −2 and 5.62 eV at −3. By these runs those charges are never stable, and in a larger cell the defect may not keep them.", "F₂ is taken as no richer than at 1000 K and 1 bar, and all else is at 0 K. No growth is in equilibrium with so unstable a crystal. Its own atoms' chemical potentials are on average 0.05 eV higher than those that are used, and one element's may be many times that, which would shift the formation energies, but not the levels.", "With so narrow a gap in r²SCAN the bands are far from parabolic, so the band mass is rough, and so is a shallow level's depth. Only the nearest neighbours are listed, so longer bonds may be left out."]}, "run_times": {"this_property": ["Our DFT code, r²SCAN single point, 2 runs (12 atoms): 11 s (36 k-points) and 32 s (150 k-points) on 4 vCPUs (Intel Xeon).", "Our DFT code, r²SCAN single point with band energies, 2 runs (12 atoms, 96 k-points): 9 s (bands at 31 k-points) and 17 s (bands at 138 k-points) on 16 vCPUs (Intel Xeon).", "Our DFT code, r²SCAN single point with band energies, 4 runs (12 atoms): from 24 s (96 k-points, bands at 13 k-points) to 30 s (96 k-points, bands at 26 k-points) on 4 vCPUs (Intel Xeon), summing to 1.8 min.", "Our DFT code, HSE06 single point with band energies, 3 runs (12 atoms, 80 k-points): from 5.5 min (bands at 2 k-points) to 8.9 min (bands at 10 k-points) on 16 vCPUs (Intel Xeon), summing to 21 min.", "Our DFT code, HSE06 single point (12 atoms, 80 k-points): 3.6 min on 16 vCPUs (Intel Xeon).", "Our DFT code, r²SCAN DFPT permittivity and Born charges with their ground state (12 atoms, 36 k-points): 6.4 min on 16 vCPUs (Intel Xeon).", "Our DFT code, r²SCAN DFPT Γ-point phonons with their ground state (12 atoms, 36 k-points): 25 min on 16 vCPUs (Intel Xeon).", "pydefect, finite-size charge corrections, 20 runs: 2 to 4 s each on 4 vCPUs (AMD EPYC), summing to 51 s.", "Its runs, timed or not, include those on the perfect crystal, and any on an element, but not those behind its hull of competing phases."]}}